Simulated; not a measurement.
{"formula": "Li2TaNbO6", "space_group": "R3", "property": "lattice thermal conductivity", "of": {"temperature_K": 300}, "method": {"name": "the phonons' Boltzmann equation with three-phonon, four-phonon and isotope scattering, and wave-like tunnelling between branches, on forces from r²SCAN", "program": "The DFT code, phono3py 4.13 and FourPhonon 1.3, with our own scripts for the force constants", "known_error": "In our test of r²SCAN near 300 K on 44 crystals that are bonded in three dimensions, it lay typically 13% above single crystals' measured values and 50% above polycrystals', and one in ten was off by a factor of 2."}, "notes": ["The conductivity is the ordered model's. Scattering by disorder is left out, so the disordered alloy's may be several times lower, above all where it mixes unlike masses.", "The conductivity is a mean over directions, for the perfect lattice as it is at 0 K, whether or not that survives to this temperature.", "The force constants were fitted to the forces in 142 randomly displaced supercells, with Born charges found by perturbation theory with r²SCAN.", "The strongest bonds set the cubic forces' share, which says little of a loosely held atom.", "The carriers' medians are weighted by the heat that each mode carries, and that of the free path needn't be the product of the other two. These medians follow whichever modes still carry the heat, so more scattering can raise them.", "Branches are counted from the lowest at each wavevector.", "The phonons' mesh has 1,089 wavevectors, and a listed mode's share of the heat is that of all its equivalent wavevectors together. The modes nearest Γ also stand for the longer waves that the mesh misses, so their shares, and those of the lowest frequencies, depend on the mesh.", "Tunnelling between branches is in the conductivity, and is left out of the shares of the heat and of the medians. Tunnelling isn't calculated again for any figure in grains, with one isotope or without four-phonon scattering.", "The grains' walls are taken to scatter every phonon.", "Wavevectors q are in the reciprocal axes of the conventional cell.", "The values leave out spin–orbit coupling.", "The remaining notes are on the crystal's structure and ground state.", "In a wide-gap oxide of Ti, V, Nb, Ta, Mo or W, the gap in r²SCAN is typically 0 to 15% below the measured edge of absorption, by our tests."], "structure": {"cell": {"a": 5.136, "c": 13.84}, "sites": [["Li", "3a", 0, 0, 0], ["Li", "3a", 0, 0, 0.4965], ["Ta", "3a", 0, 0, 0.7152], ["Nb", "3a", 0, 0, 0.2159], ["O", "9b", 0.0456, 0.3437, 0.7814], ["O", "9b", 0.0466, 0.7029, 0.2817]], "relaxed_in": "r²SCAN", "starting_structure": "an ordered model of a disordered alloy, made by putting other elements into a structure from the Materials Project or the Crystallography Open Database and relaxing it with the learned potential PET-OMat"}, "values": {"conductivity_W_per_m_K": 4.9, "conductivity_by_axis_W_per_m_K": {"a": 4.4, "b": 4.4, "c": 5.9}, "isotopically_pure_conductivity_W_per_m_K": 4.9, "conductivity_in_100_nm_grains_W_per_m_K": 3.8, "lattice_thermal_diffusivity_mm2_per_s": 1.7, "isochoric_heat_capacity_MJ_per_m3_K": 2.97, "heat_carriers": {"median_free_path_nm": 20, "median_speed_km_per_s": 3.3, "median_lifetime_ps": 5.6, "percent_of_heat_capacity_that_carries_half_the_heat": 0.94}, "frequency_below_which_heat_is_carried_cm-1": {"50%": 75, "90%": 186}, "percent_of_heat_by_frequency_cm-1": {"0 to 50": 25, "50 to 100": 43, "100 to 150": 19, "150 to 200": 4, "200 to 250": 1, "250 to 300": 1, "300 to 350": 1, "350 to 400": 1, "over 400": 4}, "percent_of_heat_by_branch": {"1": 25, "2": 32, "3": 30, "4": 1, "5": 2, "6": 1, "7 to 30": 9}, "modes_that_carry_the_most_heat": [{"branch": 3, "at": "q = (1/11, 0, 0)", "equivalent_wavevectors": 6, "frequency_cm-1": 43, "speed_km_per_s": 6.2, "lifetime_ps": 18, "percent_of_heat": 5.3}, {"branch": 2, "at": "q = (1/11, 0, 0)", "equivalent_wavevectors": 6, "frequency_cm-1": 27, "speed_km_per_s": 4.2, "lifetime_ps": 28, "percent_of_heat": 3.8}, {"branch": 3, "at": "q = (0, 0, 1/3)", "equivalent_wavevectors": 2, "frequency_cm-1": 53, "speed_km_per_s": 6.3, "lifetime_ps": 26, "percent_of_heat": 3.8}, {"branch": 1, "at": "q = (1/11, 0, 0)", "equivalent_wavevectors": 6, "frequency_cm-1": 24, "speed_km_per_s": 3.6, "lifetime_ps": 29, "percent_of_heat": 2.9}, {"branch": 2, "at": "q = (0, 1/11, 1/3)", "equivalent_wavevectors": 6, "frequency_cm-1": 39, "speed_km_per_s": 3.5, "lifetime_ps": 27, "percent_of_heat": 2.6}, {"branch": 3, "at": "q = (0, 1/11, 1/3)", "equivalent_wavevectors": 6, "frequency_cm-1": 69, "speed_km_per_s": 6.2, "lifetime_ps": 8.4, "percent_of_heat": 2.6}, {"branch": 3, "at": "q = (1/11, 0, 1/3)", "equivalent_wavevectors": 6, "frequency_cm-1": 66, "speed_km_per_s": 5.7, "lifetime_ps": 9.2, "percent_of_heat": 2.4}, {"branch": 2, "at": "q = (1/11, 0, 1/3)", "equivalent_wavevectors": 6, "frequency_cm-1": 40, "speed_km_per_s": 3.7, "lifetime_ps": 19, "percent_of_heat": 2.1}], "heat_capacity_weighted_anharmonic_linewidth_percent_of_frequency": 2.8, "cubic_forces_at_classical_thermal_displacements_percent_of_harmonic": 16, "four_phonon_percent_of_heat_carrying_phonons_scattering": 6, "tunnelling_percent_of_conductivity": 9}, "ground_state": {"method": "r²SCAN", "program": "dft", "energy_above_hull_meV_per_atom": 2, "magnetic_order": "none"}, "notes_on_the_results": {"notes": ["The conductivity would be 7% higher without four-phonon scattering, and unchanged in the relaxation-time approximation.", "Our own correction for the longest sound waves, which phono3py's mesh samples poorly, gives 12% of the conductivity.", "A separate calculation of its harmonic spectrum, by frozen waves, found no imaginary mode at its own wavevectors."]}, "run_times": {"this_property": ["Drawing of randomly displaced supercells: 2 s on 4 vCPUs (AMD EPYC).", "r²SCAN single point, 124 runs: from 8 s (30 atoms, 12 k-points) to 23 s (50 atoms, 9 k-points) on 4 vCPUs (AMD EPYC), summing to 30 min.", "r²SCAN single point, 22 runs (50 atoms, 12 k-points): 6 to 12 s each on 16 vCPUs (AMD EPYC), summing to 3.5 min.", "r²SCAN DFPT permittivity and Born charges with their ground state (10 atoms, 98 k-points, 98-point k-mesh for the density and further k-points of its own for the field's response): 8 s on 16 vCPUs (AMD EPYC).", "phono3py and FourPhonon, phonon Boltzmann transport with three-phonon scattering and randomly sampled four-phonon processes, after a fit of force constants to given forces (10 atoms, 1,089 three-phonon q-points): 3.3 min on 16 vCPUs (AMD EPYC).", "Together these used 3.9 vCPU-hours."]}}